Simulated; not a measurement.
{"formula": "Li2SiF6", "space_group": "P321", "property": "lattice thermal conductivity", "of": {"temperature_K": 600}, "method": {"name": "the phonons' Boltzmann equation with three-phonon, four-phonon and isotope scattering, and wave-like tunnelling between branches, on forces from r²SCAN", "program": "The DFT code, phono3py 4.13 and FourPhonon 1.3, with our own scripts for the force constants", "known_error": "In our tests near 300 K, some in PBEsol, crystals that were too anharmonic for this method or had imaginary modes came out at 0.3 to 4 times the measured value."}, "notes": ["The crystal is taken as perfectly ordered, and any mixing of its elements on one kind of site, as in a solid solution, would usually lower the conductivity, and greatly if their masses differ widely.", "An element's sites are numbered in the order in which the structure lists them.", "Wavevectors q are in the reciprocal axes of the conventional cell.", "The remaining notes are on the crystal's structure and ground state.", "The gap of a halide in r²SCAN is typically 25 to 35% too narrow, by our tests."], "caution": "Some of these results are doubtful; see the notes after them.", "values": {"conductivity_W_per_m_K": null}, "structure": {"cell": {"a": 8.164, "c": 4.505}, "sites": [["Li", "3e", 0.3681, 0, 0], ["Li", "3f", 0.7028, 0, 0.5], ["Si", "1a", 0, 0, 0], ["Si", "2d", "1/3", "2/3", 0.5114], ["F", "6g", 0.0943, 0.197, 0.7869], ["F", "6g", 0.1372, 0.5823, 0.7261], ["F", "6g", 0.2261, 0.4697, 0.2972]], "relaxed_in": "r²SCAN", "starting_structure": "a calculated one from the Materials Project"}, "ground_state": {"method": "r²SCAN", "program": "dft", "energy_above_hull_meV_per_atom": 0, "magnetic_order": "none"}, "notes_on_the_results": {"notes": ["The conductivity isn't settled, since at 600 K the calculated widths of its phonons are on average 11.4% of their frequencies, and we trust this perturbation theory only up to 8%. Without four-phonon scattering, whose calculated rates are unsure once they are so high, the mean width would be 5.5%. The fitted force constants give no imaginary phonon.", "The solution itself came to 1.74 W/(m K), as a mean over directions. That and the figures below may be far off, and count as no values. In our tests, crystals that were too anharmonic mostly came out at 0.4 to 0.9 times their measured conductivities, but CuI at 4 times. The force constants were fitted to the forces in 52 randomly displaced supercells, with Born charges found by perturbation theory with r²SCAN.", "By direction, the solution came to 1.81 W/(m K) in the plane of a and b, and 1.60 along c.", "The heat capacity is 3.96 MJ/(m³ K). In displacements as large as classical thermal motion's, the cubic forces are 21% of the harmonic ones. The strongest bonds set that figure, which says little of a loosely held atom. Over all the modes, most of which carry little heat, the phonons' widths are on average 11.4% of their frequencies, and would be 5.5% without four-phonon scattering. Four-phonon collisions make 25% of the scattering of those that carry the heat.", "Half of the heat is carried by phonons below 66 cm⁻¹, and nine tenths below 168, in a spectrum that reaches 846 and whose widest gap runs from 551 to 659. Half is carried by free paths of over 6.1 nm, in modes that hold 0.76% of the heat capacity. Half is carried by phonons that are faster than 3.0 km/s, and half by those that live longer than 1.7 ps. These medians follow whichever modes still carry the heat, so more scattering can raise them.", "By frequency, in steps of 100 cm⁻¹ from zero, the shares of the heat are 77, 13, 1, 1, 1, 1, 0 and 4%, with 1% above 800. By branch, counted from the lowest at each wavevector, the first 6 carry 19, 32, 22, 4, 5 and 4%, and the other 75 together 14%.", "These are the 8 modes with the largest shares of the heat on this mesh of 225 wavevectors, each with its number of equivalent wavevectors, its frequency, speed and lifetime, and their joint share: branch 3 at q = (1/5, 0, 0), ×6, 56 cm⁻¹, 5.7 km/s, 3.2 ps, 8.6%; branch 2 at q = (1/5, 0, 0), ×6, 33 cm⁻¹, 3.4 km/s, 5.1 ps, 5.0%; branch 2 at q = (1/5, 0, 1/9), ×6, 41 cm⁻¹, 3.2 km/s, 5.8 ps, 4.2%; branch 2 at q = (0, 1/5, 1/9), ×6, 41 cm⁻¹, 3.2 km/s, 5.4 ps, 3.9%; branch 1 at q = (1/5, 0, 1/9), ×6, 41 cm⁻¹, 3.2 km/s, 4.3 ps, 3.1%; branch 3 at q = (0, 0, 1/9), ×2, 43 cm⁻¹, 5.0 km/s, 4.3 ps, 2.9%; branch 3 at q = (1/5, 0, 1/9), ×6, 66 cm⁻¹, 5.0 km/s, 1.6 ps, 2.7%; branch 3 at q = (0, 1/5, 1/9), ×6, 67 cm⁻¹, 5.0 km/s, 1.5 ps, 2.6%. The modes nearest Γ also stand for the longer waves that the mesh misses, so their shares, and those of the lowest frequencies, depend on the mesh. The four-phonon rates are sampled at random, so the lifetime and share of a mode that is scattered mostly that way can be far off.", "It would be 21% higher without four-phonon scattering, the same with one isotope of each element, and the same by relaxation times. Tunnelling between modes gives 46% of it, or 0.80 W/(m K), which is left out of the shares of the heat above. Our own correction for the longest sound waves, which phono3py's mesh samples poorly, gives 8% of the conductivity. In grains of 100 nm, whose walls scatter every phonon, it is 1.66 W/(m K), or 95% as much. That includes 0.80 W/(m K) of tunnelling, which was calculated again with the walls' scattering added to the modes' widths. Of the heat in those grains, tunnelling aside, half is carried below 67 cm⁻¹ and nine tenths below 273, and the lowest three branches carry 71%. With tunnelling, the conductivity within such a grain is 1.72 W/(m K) along a, 1.72 along b and 1.53 along c. Tunnelling isn't calculated again for the mean values without four-phonon scattering and with one isotope of each element, but is held at 0.80 W/(m K).", "By the fitted force constants, the lowest optical mode at Γ is 94 cm⁻¹, moving the atoms mostly along c, with 77% of its kinetic energy on F (52% on F1 and 14% on F2) and 20% on Si (13% on Si1); and the lowest mode of the waves that double the cell, at M, is 64 cm⁻¹, moving the atoms mostly along c, with 75% of its kinetic energy on F (49% on F1 and 13% on F3) and 18% on Si (13% on Si1). A mode can be low because its atoms are heavy, so these shares needn't show which atom is held most loosely.", "At 600 K its phonons are strongly damped. Heat then also shifts their frequencies, which is left out, and can change the value by a third or more.", "A separate calculation of its harmonic spectrum, by frozen waves, found no imaginary mode at its own wavevectors."]}, "run_times": {"this_property": ["Drawing of randomly displaced supercells: 3 s on 4 vCPUs (AMD EPYC).", "r²SCAN single point, 48 runs: from 6 s (135 atoms, 2 k-points) to 24 s (135 atoms, 2×2×2 k-mesh) on 16 vCPUs (AMD EPYC), summing to 8.3 min.", "r²SCAN single point, 8 runs: from 16 s to 18 s (both of those: 81 atoms, 4 k-points) on 4 vCPUs (AMD EPYC), summing to 2.3 min.", "r²SCAN DFPT permittivity and Born charges with their ground state (27 atoms, 36 k-points, further k-points of its own for the field's response): 14 s on 16 vCPUs (AMD EPYC).", "phono3py and FourPhonon, phonon Boltzmann transport with three-phonon scattering and randomly sampled four-phonon processes, after a fit of force constants to given forces (27 atoms, 225 three-phonon q-points): 4.7 min on 16 vCPUs (Intel Xeon).", "Together these used 3.7 vCPU-hours."]}}